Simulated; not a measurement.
{"formula": "Ni5Pt4", "space_group": "C2/m", "property": "relaxed structure and formation energy", "method": {"name": "r²SCAN", "program": "dft", "known_error": "On magnetic metals in our tests, it missed measured formation enthalpies by 0.08 eV per atom and volumes by 2% on average. Its competing phases and elements may have used any of our builds. Put on one zero, their energies agreed within 0.13 meV per atom in nine of ten, but about one magnetic run in fifty ended in another state."}, "notes": ["A learned potential took the relaxation's first steps, and DFT finished it. No distortion of lower symmetry was looked for, except any that an order of spins or orbitals brings, so the crystal may be unstable against one.", "The values with spin–orbit coupling rest on a further run, with no atom moved and the spins started along c. All the others leave it out.", "The hull is built from a list of measured and predicted phases of these elements, in the same method. Most of those were relaxed by a learned potential and then loosely by DFT, which in a few left the potential's cell as it was.", "In our tests the cohesive energies of 22 transition metals missed by 0.4 eV per atom on average, and a compound carries its elements' errors in proportion.", "The states at the Fermi level are averaged over about 0.1 eV.", "A label such as Ni1 counts that element's sites, in the structure's order.", "The formation energy is relative to ferromagnetic fcc Ni and fcc Pt.", "r²SCAN can give a metal moments that are too large, or that the real one lacks, and can choose the wrong order."], "values": {"formation_energy_eV_per_atom": -0.091, "energy_above_hull_meV_per_atom": 31, "cohesive_energy_eV_per_atom": 5.2, "band_gap_eV": 0.0, "states_at_fermi_level_per_eV_per_atom": 1.05, "unenhanced_sommerfeld_coefficient_mJ_per_K2_per_mol_of_atoms": 2.46, "density_g_per_cm3": 15.35, "volume_Å3_per_atom": 12.91, "magnetic_order": "ferromagnetic", "kind_of_order_is_decided_in_this_method": true, "net_moment_μB_per_formula_unit": 5.81, "formation_energy_with_spin_orbit_eV_per_atom": -0.087, "band_gap_with_spin_orbit_eV": 0.0, "states_at_fermi_level_with_spin_orbit_per_eV_per_atom": 1.07, "dimensions_of_bonding": 3, "is_polar": false, "nearest_neighbours_Å": {"Ni–Pt": 2.55}, "neighbours": {"Ni1": "6 Pt (4 at 2.58 and 2 at 2.72 Å) and 6 Ni (4 at 2.62 and 2 at 2.63 Å) [cuboctahedron]", "Ni2": "7 Pt (2 at 2.59, 1 at 2.62 and 4 at 2.64 Å) and 5 Ni at 2.62 to 2.70 Å [cuboctahedron]", "Ni3": "7 Pt at 2.55 to 2.69 Å and 5 Ni (4 at 2.62 and 1 at 2.65 Å) [cuboctahedron]", "Pt1": "8 Ni (3 at 2.62, 4 at 2.64 and 1 at 2.69 Å) and 4 Pt (1 at 2.64, 2 at 2.65 and 1 at 2.66 Å) [cuboctahedron]", "Pt2": "9 Ni at 2.55 to 2.72 Å and 3 Pt (1 at 2.66 and 2 at 2.69 Å) [cuboctahedron]"}, "lowest_mixture_of_other_formulas": [{"formula": "NiPt", "space_group": "P4/mmm", "share_of_atoms": 0.778, "formation_energy_eV_per_atom": -0.132, "structure_is_from": "the Materials Project"}, {"formula": "Ni3Pt", "space_group": "Pm-3m", "share_of_atoms": 0.222, "formation_energy_eV_per_atom": -0.09, "structure_is_from": "the Materials Project"}], "energy_above_that_mixture_meV_per_atom": 31}, "structure": {"cell": {"a": 8.355, "b": 3.69, "c": 7.968, "beta": 108.91}, "sites": [["Ni", "2a", 0, 0, 0], ["Ni", "4i", 0.0016, 0, 0.3312], ["Ni", "4i", 0.3332, 0, 0.7798], ["Pt", "4i", 0.3332, 0, 0.442], ["Pt", "4i", 0.3445, 0, 0.112]], "relaxed_in": "r²SCAN", "before_relaxation": {"source": "a calculated one from the Alexandria database", "space_group": "C2/m", "cell": {"a": 8.409, "b": 3.733, "c": 8.013, "beta": 108.63}, "sites": [["Ni", "2a", 0, 0, 0], ["Ni", "4i", 0.0017, 0, 0.3308], ["Ni", "4i", 0.3326, 0, 0.7791], ["Pt", "4i", 0.3331, 0, 0.4423], ["Pt", "4i", 0.3428, 0, 0.1114]]}}, "notes_on_the_results": {"notes": ["Another structure of this formula, one from Alexandria in space group I4/mmm, lies 6 meV per atom below the crystal. That structure has a formation energy of −0.098 eV per atom and 12.9 Å³ per atom, and is listed with 9 atoms in its primitive cell. On its own mesh of k-points, that structure's gap is zero in r²SCAN."]}, "run_times": {"relaxation_and_ground_state": ["The learned potential PET-OMat, first guess at the structure, which DFT may not use (9 atoms): 9 s on 4 vCPUs (AMD EPYC).", "r²SCAN single point, 2 runs (9 atoms): 11 s (72 k-points, spin-polarised) and 13 s (288 k-points, light settings) on 4 vCPUs (AMD EPYC).", "r²SCAN single point, 49 runs (spin-polarised): from 6 s (9 atoms, 300 k-points, light settings) to 47 s (18 atoms, 441 k-points) on 16 vCPUs (AMD EPYC), summing to 14 min.", "r²SCAN relaxation, 5 runs (spin-polarised): from 20 s (9 atoms, 320 k-points, 5 steps) to 2.0 min (18 atoms, 192 k-points, 7 steps) on 16 vCPUs (AMD EPYC), summing to 4.5 min.", "r²SCAN single point with band energies, 2 runs (9 atoms, 882 k-points, spin-polarised): 38 s (bands at 269 k-points) and 39 s (bands at 270 k-points) on 16 vCPUs (AMD EPYC).", "r²SCAN single point with density of states (9 atoms, 180 k-points, 1,440-point k-mesh for the density of states, spin-polarised): 25 s on 16 vCPUs (AMD EPYC).", "r²SCAN+SOC single point with density of states (9 atoms, 180 k-points, 1,440-point k-mesh for the density of states): 81 s on 16 vCPUs (AMD EPYC).", "Together these used 5.7 vCPU-hours."]}}